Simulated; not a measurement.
{"step": "Al(CH3CH(CH2)CH3)3* + ScI3* → Al(CH3CH(CH2)CH3)3I* + ScI2*", "abbreviations": {"CH3CH(CH2)CH3": "isobutyl, C4H9"}, "face": "Al₃Sc(111)", "about": "Part of a network of reactions for the thermal atomic layer deposition of Al3Sc on itself. The slab was cut from the crystal at rev-vdW-DF2's lattice (a = 4.094 Å), and is 7.3 Å thick, with its lowest 50% of atoms held and Al and Sc outermost. In rev-vdW-DF2 it had the lowest surface energy of 9 endings of 5 low-index faces that aren't polar, each in its smallest cell, at chemical potentials midway between those of the film's equilibria with its two neighbouring solids. In rev-vdW-DF2's tests of this slab with Cl, CO and an adatom, a finer k-mesh than the energies' moved an energy of adsorption by up to 0.03 eV (2.3%), a wider cell (where the site was the same) by 0.04 eV (2.8%), and more held layers by 0.11 eV (7.6%), where the percentages are of those energies' mean size.", "method": "Plane-wave PAW DFT in our DFT code. rev-vdW-DF2 made the structures and vibrations, from starts that learned potentials proposed, and r²SCAN+rVV10, optB88-vdW and RPBE are single points on those structures. optB88-vdW is close kin to rev-vdW-DF2, so their agreement shows little, and RPBE has no dispersion, so it binds large fragments too weakly. A star marks what is adsorbed. Each fragment is alone in its cell on a clean face, where a film that grows is crowded and rough. Energies are electronic, with no zero-point energy unless they say so. The slab is Al84Sc28, with its lowest 56 atoms held, in a cell of 2.03 nm² by 27.5 Å, with a dipole correction. Its k-mesh is 2×2 shifted for structures and 2×2 shifted for energies, which are extrapolated from a Gaussian smearing of 0.2 eV. Each energy had a search for lower electronic states. rev-vdW-DF2's also tested for a magnet, and the other methods have spin only where it found one. Wavenumbers are with the slab held still, so by the reduced mass the stretch of a bond to one of its atoms is too low, by up to about half where that atom is much the lighter. Reactants and products are each at their lowest found, and apart, from runs that aren't among those timed here. For a metal complex that any cycle doses, a whole silane, H2, O2, O3 and N2O, that is only among the forms in which it lands from the gas. Atoms count as bonded within 1.22 times the sum of their covalent radii plus 0.1 Å, and hollows of different stacking aren't told apart.", "search": "The learned potential PET-MAD began 18 scans and 40 guesses with the bonds half made, and refined the lowest. Another learned potential climbed from 32 copies of the lowest tops. DFT tried 2 of the lowest paths, and a lower one may exist. Moves between sites and conformers are taken to be faster than the step. One calculator jumped between all these structures, which is the likely cause of any warning on its trajectory's energy.", "known_errors": ["Against 15 barriers of small molecules on Ru, Rh, Ir and NiAl, derived from measurements (three are those of functionals that match molecular beams, one of them RPBE), the mean absolute error was 0.41 eV (46% of the mean size) in rev-vdW-DF2, 0.50 (55%) in r²SCAN+rVV10, 0.35 (39%) in optB88-vdW and 0.16 (18%) in RPBE. On average rev-vdW-DF2 put the 7 from the gas 0.56 eV (77%) too low, the 5 splittings on the surface 0.29 eV (31%) too low and the 3 recombinations 0.28 eV (22%) too high. In rev-vdW-DF2, 29 differences between them of over 0.2 eV (0.87 on average) were 58% off, and 86% had the right sign. So rev-vdW-DF2 missed our pass mark (0.2 eV and 25%, with differences under 50% off and 85% right in sign). RPBE met it. Trends between faces are barely tested. No measured case had a halogen, a precursor or a large ligand, or was on Mo or a silicide.", "In all 26 whole reactions that were checked against tabulated enthalpies (of metal halides, carbonyls and RuO₄), all four methods put the way from the gaseous precursor to the film too far uphill, by a mean 1.6 to 1.9 eV a molecule (47% to 57% of the mean size). Their spread doesn't show this error, and how it's shared among the steps is unknown.", "A random 162 steps were searched again on PET-MAD alone, about three times as hard and from another seed. In rev-vdW-DF2 its top was over 0.1 eV lower (about 14% of a typical barrier) in 24, and that much higher in 11. Only 10 of the lower ones were converged saddles that lead to the products, and those were at most 0.5 eV lower.", "As a test of the program alone, VASP made r²SCAN+rVV10 single points on the same structures for 1099 steps of smaller fragments without spin. Its barriers differed from our DFT code's by a mean 0.004 eV (0.6% of their mean size), and by at most 0.03."], "outcome": "On the lowest proposed path DFT found no saddle, and its products relaxed straight back to the reactants. The path may rise further, so the barrier is a lower bound for it. The top is no stationary point: DFT relaxed it with its reacting coordinates held where PET-MAD's path was highest, and with springs on any other bond within the adsorbate that was about to part.", "top_above_the_reactants_eV": {"optB88-vdW": 0.81, "RPBE": 0.84}, "reaction_energy_eV": {"rev-vdW-DF2": 1.04, "r²SCAN+rVV10": 1.08, "optB88-vdW": 1.01, "RPBE": 0.76, "range": "0.32 eV, 33% of their mean size (0.07 eV without RPBE)", "signs": "agree"}, "rates": {"about": "By transition-state theory, at kT/h over the highest in free energy of the top and the two sides, with no tunnelling, diffusion or count of equivalent paths. Where two fragments meet, a constant is per site, and is to be multiplied by both coverages. The adsorbate's atoms vibrate harmonically on a rigid slab, with imaginary modes and those under 50 cm⁻¹ raised to that, which understates the entropy of what is loosely bound.", "°C": [200, 300, 400], "forward": {"rev-vdW-DF2_zero_point_change_to_the_top_eV": 0.0, "rev-vdW-DF2_prefactor_over_the_top_at_300_°C_per_s": "8.4e+11", "log10_rate_constant_per_s": {"rev-vdW-DF2": [1.9, 4.0, 5.4], "r²SCAN+rVV10": [1.5, 3.6, 5.1], "optB88-vdW": [2.2, 4.2, 5.6], "RPBE": [2.9, 4.5, 5.6], "range": [1.4, 0.9, 0.5], "range_without_RPBE": [0.7, 0.6, 0.5]}}, "backward": {"rev-vdW-DF2_zero_point_change_to_the_top_eV": -0.02, "rev-vdW-DF2_prefactor_over_the_top_at_300_°C_per_s": "4.7e+11", "log10_rate_constant_per_s": {"rev-vdW-DF2": [13.0, 13.1, 13.1], "r²SCAN+rVV10": [13.0, 13.1, 13.1], "optB88-vdW": [13.0, 13.1, 13.1], "RPBE": [11.0, 11.1, 11.2], "range": [2.0, 2.0, 1.9], "range_without_RPBE": [0.0, 0.0, 0.0]}}}, "in_rev-vdW-DF2": {"apart": {"Al(CH3CH(CH2)CH3)3*": "Al to 1 Al and 1 Sc; C to 1 Sc; H to 1 Sc", "ScI3*": "Sc to 3 Al; I to 1 Sc (×3)", "Al(CH3CH(CH2)CH3)3I*": "C to 1 Sc; H to 1 Sc; I to 1 Al and 1 Sc", "ScI2*": "Sc to 3 Al; I to 1 Sc (×2)"}, "along_the_path": {"before": {"eV_against_the_top_on_the_structures_mesh": -0.74, "parting_Sc41–I42_Å": 2.83, "forming_Al1–I42_Å": 4.66, "bonded": "Al to 1 Al; C to 1 Sc; H to 1 Sc (×2); Sc to 3 Al; I to 1 Sc (×3)"}, "top": {"eV_against_the_top_on_the_structures_mesh": 0.0, "parting_Sc41–I42_Å": 4.17, "forming_Al1–I42_Å": 2.84, "bonded": "C to 1 Sc; H to 1 Sc; Sc to 3 Al; I to 1 Al and 1 Sc; I to 1 Sc (×2)"}}, "at_the_top": {"bonds_to_the_slab_Å": {"C2–Sc(s)": [2.64], "H6–Sc(s)": [2.18], "Sc41–Al(s)": [2.76, 2.88, 2.88], "I42–Sc(s)": [3.05], "I42–Al(s)": [3.17], "I43–Sc(s)": [3.02], "I44–Sc(s)": [3.01]}, "own_bonds_Å": {"Al1–C2": 2.05, "C2–C5": 1.53, "C5–H6": 1.15, "C5–C7": 1.53, "C5–C11": 1.53, "Al1–C15": 1.99, "C15–C18": 1.54, "C18–C20": 1.53, "C18–C24": 1.53, "Al1–C28": 1.99, "C28–C31": 1.54, "C31–C33": 1.53, "C31–C37": 1.53, "Al1–I42": 2.84, "Sc41–I43": 2.81, "Sc41–I44": 2.81}, "bader_charge_e": -0.8, "bader_charges_e": {"Al1": 2.21, "C2": -0.68, "C5": 0.04, "C7": 0.02, "C11": 0.02, "C15": -0.66, "C18": 0.09, "C20": 0.03, "C24": 0.02, "C28": -0.66, "C31": 0.09, "C33": -0.02, "C37": 0.02, "Sc41": 1.36, "I42": -0.7, "I43": -0.64, "I44": -0.64}, "work_function_eV": {"clean": 4.43, "with_it": 4.33}, "d_band_centre_of_the_bonded_atoms_when_clean_eV": 1.96, "largest_move_of_a_slab_atom_Å": 0.31, "wavenumbers_cm-1": "24 26 28 29 40 45 48 53 58 63 64 70 71 76 79 81 92 107 109 115 121 135 139 151 156 170 208 220 224 226 239 244 256 261 271 274 315 350 354 370 376 385 405 428 445 551 582 609 630 659 730 790 806 808 881 884 896 928 930 933 936 941 945 949 990 999 1007 1047 1058 1098 1136 1139 1147 1160 1162 1176 1178 1190 1245 1289 1300 1301 1307 1312 1331 1341 1347 1355 1362 1370 1386 1388 1399 1416 1420 1429 1431 1435 1436 1441 1444 1446 1450 1452 1453 2421 2702 2794 2829 2846 2866 2869 2888 2914 2916 2916 2920 2923 2925 2930 2932 2972 2976 2979 2980 2988 2990 2995 2999 2999 3001 3006", "structure_Å": "Al1 0.00 0.00 4.02; C2 1.39 -0.41 2.56; H3 0.75 -1.07 1.91; H4 1.54 0.57 2.06; C5 2.71 -1.09 2.92; H6 3.30 -1.38 1.98; C7 2.51 -2.42 3.64; H8 1.82 -3.08 3.09; H9 2.08 -2.25 4.65; H10 3.46 -2.95 3.76; C11 3.65 -0.16 3.68; H12 4.64 -0.63 3.81; H13 3.24 0.07 4.68; H14 3.80 0.79 3.14; C15 0.47 1.32 5.43; H16 -0.25 1.17 6.25; H17 1.45 1.00 5.85; C18 0.56 2.83 5.11; H19 -0.44 3.16 4.77; C20 0.91 3.64 6.37; H21 1.91 3.36 6.74; H22 0.18 3.46 7.17; H23 0.92 4.72 6.15; C24 1.56 3.13 3.99; H25 1.61 4.21 3.79; H26 1.28 2.63 3.05; H27 2.57 2.79 4.26; C28 -1.00 -1.62 4.60; H29 -0.32 -2.03 5.38; H30 -1.90 -1.32 5.16; C31 -1.36 -2.75 3.61; H32 -0.60 -2.79 2.80; C33 -2.71 -2.50 2.94; H34 -2.96 -3.35 2.27; H35 -2.73 -1.54 2.39; H36 -3.53 -2.46 3.69; C37 -1.37 -4.13 4.28; H38 -1.60 -4.93 3.56; H39 -2.12 -4.16 5.09; H40 -0.39 -4.36 4.73; Sc41 -5.49 3.63 2.00; I42 -1.97 1.50 2.63; I43 -6.09 6.19 3.00; I44 -7.04 1.49 2.99; Sc(s) 2.33 -0.79 0.12; Al(s) -7.08 3.96 -0.24; Al(s) -4.07 4.93 -0.13; Al(s) -4.70 1.96 -0.20; Sc(s) -2.00 2.97 -0.04; Al(s) -2.61 0.06 -0.12; Sc(s) -6.35 6.70 0.04; Sc(s) -7.45 1.14 0.03"}}, "notes": ["Whatever has over nine atoms other than H is in a wider cell than the rest. Each energy is taken against its own cell's clean slab.", "In rev-vdW-DF2, r²SCAN+rVV10, optB88-vdW the top lies below the reactants or the products, so the barrier is only the rise to the higher of those."], "run_times": ["a search for a fragment's poses with the learned potential PET-MAD (152 atoms): 2,147 s on 16 vCPUs (Intel Xeon).", "a search for a step's saddles with the learned potential PET-MAD (156 atoms): 3,766 s on 16 vCPUs (Intel Xeon).", "rev-vdW-DF2 search for a saddle and its ends in our DFT code, with the learned potential PET-MAD choosing the steps (156 atoms): 1,342 s on 16 vCPUs (AMD EPYC).", "rev-vdW-DF2 relaxation of a slab in our DFT code (112 atoms): 53 s on 16 vCPUs (AMD EPYC).", "rev-vdW-DF2 single point on a slab in our DFT code, with a search for lower electronic states, 3 runs (112 to 156 atoms): 47 to 405 s each on 16 vCPUs (AMD EPYC).", "r²SCAN+rVV10 single point on a slab in our DFT code, with a search for lower electronic states, 2 runs (112 to 156 atoms): 153 to 226 s each on 16 vCPUs (AMD EPYC).", "optB88-vdW single point on a slab in our DFT code, with a search for lower electronic states, 2 runs (112 to 156 atoms): 37 to 45 s each on 16 vCPUs (AMD EPYC).", "RPBE single point on a slab in our DFT code, with a search for lower electronic states, 2 runs (112 to 156 atoms): 37 to 53 s each on 16 vCPUs (AMD EPYC).", "searches for saddles and their ends with a learned potential, and not DFT (156 atoms): 49 s on one shared H100.", "rev-vdW-DF2 force constants of an adsorbate by finite differences in our DFT code, 8 runs (156 atoms): 890 to 2,405 s each on 16 vCPUs (AMD EPYC, Intel Xeon)."]}